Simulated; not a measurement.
{"formula": "Rb2KTaSe4", "space_group": "I-42m", "property": "orbital make-up of the electronic states", "method": {"name": "r²SCAN+rVV10, with Löwdin's projections of the states", "program": "our DFT code", "known_error": "In our tests on 61 crystals, our DFT code and VASP agreed within 0.05 eV on a centre and 1 point on a share nine times in ten, but another choice of orbitals often changes a share by 10 to 60% of itself, and typically moves a centre by 0.1 eV, or by 0.3 for an early metal's d and 0.7 for a metal's p."}, "notes": ["Our DFT code projects the states on free atoms' orbitals, made orthogonal by Löwdin's method, and our own script averages over energy, so counts and shares are approximate.", "A shell's centre is the mean energy of the middle 80% of its filled states, over all its element's atoms, and its marks are the means around their 10% and 90% points. Its count includes its share of the bonds, so a formally empty shell has one too.", "Energies are from the valence-band top, and states are counted down to −17 eV. A shell may have gaps between its marks, so its centre is a mean and needn't be a level. Weight in a distant band can pull a mark far out, and the centre too.", "The shares of the highest filled and the lowest empty state are means over any states that are degenerate with them. Those within 0.3 eV can differ, since a flatter band nearby can outweigh that state.", "The rest of the states lies in shells that aren't named, such as most elements' outer s, or in no orbital, as between the atoms. Most metals' empty p shells aren't projected on, so their neighbours' counts and shares take in part of that weight.", "These states are calculated without spin–orbit coupling, which would split Rb 4p, Se 4p and Ta 5d.", "The remaining notes are on the crystal's structure and ground state.", "The gap in r²SCAN+rVV10 is typically 20 to 30% too narrow, by our tests."], "values": {"filled_shells": {"Rb 4p": {"electrons_per_atom": 6.0, "centre_eV": -10.35, "lower_mark_eV": -10.8, "upper_mark_eV": -10.1}, "K 3p": {"electrons_per_atom": 6.0, "centre_eV": -13.24, "lower_mark_eV": -13.3, "upper_mark_eV": -13.1}, "Ta 5d": {"electrons_per_atom": 3.6, "centre_eV": null, "lower_mark_eV": null, "upper_mark_eV": -1.4}, "Se 4p": {"electrons_per_atom": 4.8, "centre_eV": -1.34, "lower_mark_eV": -2.5, "upper_mark_eV": -0.4}}, "shares_within_0.3_eV_of_the_valence_band_top_percent": {"Se 4p": 97, "Ta 5d": 1, "the rest": 3}, "shares_within_0.3_eV_of_the_conduction_band_bottom_percent": {"Ta 5d": 62, "Se 4p": 16, "the rest": 23}, "shares_of_the_highest_filled_state_percent": {"Se 4p": 99, "the rest": 1}, "shares_of_the_lowest_empty_state_percent": {"Ta 5d": 64, "Se 4p": 10, "the rest": 26}}, "structure": {"cell": {"a": 8.242, "c": 7.935}, "sites": [["Rb", "4c", 0, 0.5, 0], ["K", "2a", 0, 0, 0], ["Ta", "2b", 0, 0, 0.5], ["Se", "8i", 0.1682, 0.1682, 0.3234]], "relaxed_in": "r²SCAN+rVV10", "starting_structure": "a calculated one from the Open Quantum Materials Database"}, "ground_state": {"method": "r²SCAN+rVV10", "program": "our DFT code", "energy_above_hull_meV_per_atom": 37, "magnetic_order": "none"}, "notes_on_the_results": {"notes": ["Part of Ta 5d lies far down, among the s bands, which pull its lower mark down to −6.9 eV, and can pull its centre too, which comes out at −1.98 eV, so neither is given as a value.", "The highest energy at which Rb 4p holds most of the states is −10.05 eV, and the next band begins 7.00 eV above that. The highest energy at which K 3p holds most of the states is −13.15 eV, and the next band begins 1.05 eV above that."]}, "run_times": {"this_property": ["Our DFT code, r²SCAN+rVV10 single point with density of states (8 atoms, 5×5×5 k-mesh, 10×10×10 k-mesh for the density of states): 23 s on 16 vCPUs (Intel Xeon)."]}}